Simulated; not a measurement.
{"formula": "CeSi2", "space_group": "I4_1/amd", "property": "magnetic moments under pressure", "method": {"name": "r²SCAN, from cells of slightly less and more volume with the shape and atoms relaxed, at 0 K", "program": "dft", "known_error": "In our tests of r²SCAN on three strongly magnetic metals, the net moment's fall with pressure was within 12% of the measured one in two of them, but three times too small in YFe₂, and in 29 crystals whose d ln m/d ln V was 1 or more, another meta-GGA found no magnetic order in half, and typically differed by a factor of two in the rest."}, "notes": ["The remaining notes are on the crystal's structure and ground state.", "r²SCAN leaves the 4f electron of trivalent Ce at the Fermi level, which can make an insulator a metal. A partly filled 4f shell has several states in r²SCAN, and a calculation can end in one that is up to 0.1 eV per atom above the lowest.", "r²SCAN can give a metal moments that are too large, or that the real one lacks, and can choose the wrong order."], "caution": "The crystal's structure or ground state is in some doubt; see the notes after the results.", "structure": {"origin_choice": 2, "cell": {"a": 4.159, "c": 14.102}, "sites": [["Ce", "4a", 0, 0.75, 0.125], ["Si", "8e", 0, 0.25, 0.2913]], "relaxed_in": "r²SCAN", "starting_structure": "a calculated one from the Materials Project"}, "values": {"log_moment_slope_with_log_volume": 1.27, "hydrostatic_bulk_modulus_GPa": 76.9}, "ground_state": {"method": "r²SCAN", "program": "dft", "energy_above_hull_meV_per_atom": 0, "magnetic_order": "ferromagnetic", "kind_of_order_is_decided_in_this_method": false}, "notes_on_the_results": {"notes": ["With 2% less and more volume (steps of 0.02 in ln V), and the shape and atoms relaxed, in the same magnetic order, the pressure changes by +1.61 and −1.46 GPa, which is a bulk modulus of 76.9 GPa. Each 1% of volume changes a by 0.47% and c by 0.06%.", "The integral of the spin density's size, which is 0.32 μB per atom, changes by −2.64% when squeezed and by +2.42% when stretched, so d ln m/d ln V is 1.27. The net moment changes by −0.018 and +0.016 μB per formula unit.", "The remaining notes are on the crystal's structure and ground state.", "The magnetic order is undecided, since the lowest states are too close to rank with confidence."]}, "run_times": {"this_property": ["r²SCAN relaxation in a fixed cell, 9 runs (6 atoms, 800 k-points, spin-polarised): from 23 s to 2.2 min (both of those: 1 step) on 16 vCPUs, summing to 9.1 min."]}}